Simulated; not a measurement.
{"formula": "Li2ZnBr4", "space_group": "Pnma", "property": "lattice thermal conductivity", "of": {"temperature_K": 600}, "method": {"name": "the phonons' Boltzmann equation with three-phonon, four-phonon and isotope scattering, and wave-like tunnelling between branches, on forces from r²SCAN", "program": "The DFT code, phono3py 4.13 and FourPhonon 1.3, with our own scripts for the force constants", "known_error": "In our tests near 300 K, some in PBEsol, crystals that were too anharmonic for this method or had imaginary modes came out at 0.3 to 4 times the measured value."}, "notes": ["An element's sites are numbered in the order in which the structure lists them.", "Wavevectors q are in the reciprocal axes of the conventional cell.", "The remaining notes are on the crystal's structure and ground state.", "The gap of a halide in r²SCAN is typically 25 to 35% too narrow, by our tests."], "caution": "Some of these results are doubtful; see the notes after them.", "values": {"conductivity_W_per_m_K": null}, "structure": {"cell": {"a": 13.609, "b": 7.878, "c": 6.465}, "sites": [["Li", "4a", 0, 0, 0], ["Li", "4c", 0.2335, 0.25, 0.5017], ["Zn", "4c", 0.4127, 0.25, 0.0909], ["Br", "4c", 0.0749, 0.25, 0.2505], ["Br", "4c", 0.4109, 0.25, 0.7228], ["Br", "8d", 0.1662, 0.5076, 0.7515]], "relaxed_in": "r²SCAN", "starting_structure": "a measured one from the Crystallography Open Database"}, "ground_state": {"method": "r²SCAN", "program": "dft", "energy_above_hull_meV_per_atom": 3, "magnetic_order": "none"}, "notes_on_the_results": {"notes": ["The conductivity isn't settled, since in displacements as large as thermal motion's at 600 K the cubic forces are 36.2% of the harmonic ones, and we trust force constants of the lattice at rest only up to 30%. The fitted force constants give no imaginary phonon.", "Its phonons' widths are on average 45.5% of their frequencies, counting none as over 100%, where we trust this perturbation theory only up to 8%. Without four-phonon scattering, whose calculated rates are unsure once they are so high, the mean width would be 25.0%. The solution itself came to 0.40 W/(m K), as a mean over directions. That and the figures below may be far off, and count as no values. In our tests, crystals that were too anharmonic mostly came out at 0.4 to 0.9 times their measured conductivities, but CuI at 4 times. The force constants were fitted to the forces in 50 randomly displaced supercells, with Born charges found by perturbation theory with r²SCAN.", "By direction, the solution came to 0.34 W/(m K) along a, 0.38 along b and 0.47 along c.", "The heat capacity is 1.65 MJ/(m³ K). In displacements as large as classical thermal motion's, the cubic forces are 36% of the harmonic ones. The strongest bonds set that figure, which says little of a loosely held atom. Over all the modes, most of which carry little heat, the phonons' widths are on average 45.5% of their frequencies, and would be 25.0% without four-phonon scattering. Four-phonon collisions make 31% of the scattering of those that carry the heat.", "Half of the heat is carried by phonons below 29 cm⁻¹, and nine tenths below 65, in a spectrum that reaches 307. Half is carried by free paths of over 3.0 nm, in modes that hold 0.78% of the heat capacity. Half is carried by phonons that are faster than 1.6 km/s, and half by those that live longer than 1.5 ps. These medians follow whichever modes still carry the heat, so more scattering can raise them.", "By frequency, 24% of the heat is carried below 20 cm⁻¹, and from there, in steps of 10 cm⁻¹, the shares are 29, 17, 12, 4, 4, 2, 1 and 1%, with 4% above 100. By branch, counted from the lowest at each wavevector, the first 6 carry 19, 25, 16, 10, 8 and 1%, and the other 78 together 20%.", "These are the 8 modes with the largest shares of the heat on this mesh of 189 wavevectors, each with its number of equivalent wavevectors, its frequency, speed and lifetime, and their joint share: branch 3 at q = (0, 0, 1/9), ×2, 21 cm⁻¹, 3.6 km/s, 6.3 ps, 5.8%; branch 2 at q = (1/3, 1/7, 1/9), ×8, 22 cm⁻¹, 1.8 km/s, 3.5 ps, 3.4%; branch 2 at q = (1/3, 0, 1/9), ×4, 19 cm⁻¹, 1.9 km/s, 5.5 ps, 3.3%; branch 3 at q = (0, 1/7, 0), ×2, 18 cm⁻¹, 2.8 km/s, 4.8 ps, 2.9%; branch 3 at q = (0, 1/7, 1/9), ×4, 26 cm⁻¹, 3.1 km/s, 2.2 ps, 2.8%; branch 5 at q = (1/3, 1/7, 1/9), ×8, 33 cm⁻¹, 2.5 km/s, 1.2 ps, 2.2%; branch 4 at q = (1/3, 0, 0), ×2, 23 cm⁻¹, 2.7 km/s, 2.6 ps, 2.2%; branch 2 at q = (0, 1/7, 1/9), ×4, 16 cm⁻¹, 1.9 km/s, 4.3 ps, 2.1%. The modes nearest Γ also stand for the longer waves that the mesh misses, so their shares, and those of the lowest frequencies, depend on the mesh. The four-phonon rates are sampled at random, so the lifetime and share of a mode that is scattered mostly that way can be far off.", "It would be 17% higher without four-phonon scattering, the same with one isotope of each element, and the same by relaxation times. Tunnelling between modes gives 66% of it, or 0.26 W/(m K), which is left out of the shares of the heat above. Our own correction for the longest sound waves, which phono3py's mesh samples poorly, gives 5% of the conductivity. In grains of 100 nm, whose walls scatter every phonon, it is 0.39 W/(m K), or 98% as much. That includes 0.26 W/(m K) of tunnelling, which was calculated again with the walls' scattering added to the modes' widths. Of the heat in those grains, tunnelling aside, half is carried below 29 cm⁻¹ and nine tenths below 67, and the lowest three branches carry 58%. With tunnelling, the conductivity within such a grain is 0.33 W/(m K) along a, 0.38 along b and 0.46 along c. Tunnelling isn't calculated again for the mean values without four-phonon scattering and with one isotope of each element, but is held at 0.26 W/(m K).", "By the fitted force constants, the lowest optical mode at Γ is 28 cm⁻¹, moving the atoms mostly along b, with 77% of its kinetic energy on Br (40% on Br3 and 21% on Br1) and 20% on Zn; and the lowest mode of the waves that double the cell, at q = (1/2, 0, 0), is 18 cm⁻¹, moving the atoms mostly along b, with 79% of its kinetic energy on Br (40% on Br3 and 20% on Br1) and 18% on Zn. Under 40 cm⁻¹ the fit can be off by tens of cm⁻¹, and can hide a weak instability. A mode can be low because its atoms are heavy, so these shares needn't show which atom is held most loosely.", "At 600 K its phonons are strongly damped. Heat then also shifts their frequencies, which is left out, and can change the value by a third or more.", "A separate calculation of its harmonic spectrum, by frozen waves, found no imaginary mode at its own wavevectors."]}, "run_times": {"this_property": ["Drawing of randomly displaced supercells: 2 s on 4 vCPUs (AMD EPYC).", "r²SCAN single point, 54 runs: from 7 s (112 atoms, 1 k-point) to 32 s (140 atoms, 4 k-points) on 16 vCPUs, summing to 12 min.", "r²SCAN DFPT permittivity and Born charges with their ground state (28 atoms, 18 k-points, further k-points of its own for the field's response): 22 s on 16 vCPUs (AMD EPYC).", "phono3py and FourPhonon, phonon Boltzmann transport with three-phonon scattering and randomly sampled four-phonon processes, after a fit of force constants to given forces (28 atoms, 189 three-phonon q-points): 5.5 min on 16 vCPUs (AMD EPYC).", "Together these used 4.9 vCPU-hours."]}}